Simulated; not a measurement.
{"formula": "Tl2AlPu3O12", "space_group": "C2/m", "property": "magnetic ground state among collinear orders", "method": {"name": "r²SCAN+U (U = 1 eV on Pu)", "program": "dft", "known_error": "Our tests don't give its error for the magnetic order of a compound of Np or Pu, and it can choose the wrong order, or give one to a crystal that really has none."}, "notes": ["The moments are spins alone, and a site's is that within a sphere whose radius is about 0.4 of its atom's shortest bond.", "A label such as Pu1 counts that element's sites, in the structure's order.", "The values with spin–orbit coupling rest on a further run, with no atom moved and the spins started along c. All the others leave it out. A small change in an actinide's spin doesn't show that the coupling matters little.", "The moments on plutonium are the spins alone, without the orbital moment, which opposes the spin and is usually as large or larger. The real moments on plutonium, and their order, may be quite different, or they may vanish.", "With spin–orbit coupling a gap in r²SCAN+U is usually too narrow, so it needn't be nearer the real one than the gap without.", "With a U, an order of the f orbitals can distort a crystal far more than it really does."], "caution": "Some of these results are doubtful; see the notes after them.", "values": {"magnetic_order": "antiferromagnetic", "kind_of_order_is_decided_in_this_method": true, "net_moment_μB_per_formula_unit": 0.0, "site_moments_μB": {"Pu1": [2.58, -2.58], "Pu2": [1.09, -1.09], "O4": [0.07, -0.07], "O1": [0.15, -0.15], "O3": [0.07, -0.07], "O2": [0.09, -0.09]}, "with_spin_orbit": {"sizes_of_spin_moments_μB": {"Pu": {"from": 1.01, "to": 2.46}}}, "without_it_on_the_same_k_points": {"sizes_of_spin_moments_μB": {"Pu": {"from": 1.09, "to": 2.58}}}, "list_of_orders": [{"order": "the ground state's order (spins opposed in none of the Pu1–Pu2 pairs at 3.63 Å, all of the Pu2–Pu2 pairs at 6.07 Å and none at 6.12 Å)", "energy_meV_per_magnetic_atom": -3.3}, {"order": "spins opposed in half of the Pu1–Pu2 pairs at 3.63 Å, all of the Pu2–Pu2 pairs at 6.07 Å and all at 6.12 Å", "energy_meV_per_magnetic_atom": -1.3}, {"order": "spins opposed in half of the Pu1–Pu2 pairs at 3.63 Å, none of the Pu2–Pu2 pairs at 6.07 Å and all at 6.12 Å", "energy_meV_per_magnetic_atom": -1.1}, {"order": "parallel spins", "energy_meV_per_magnetic_atom": 0}, {"order": "spins opposed in all of the Pu1–Pu2 pairs at 3.63 Å, none of the Pu2–Pu2 pairs at 6.07 Å and none at 6.12 Å", "energy_meV_per_magnetic_atom": 2.8}]}, "structure": {"cell": {"a": 12.146, "b": 7.774, "c": 7.173, "beta": 125.68}, "sites": [["Tl", "4i", 0.3692, 0, 0.6013], ["Al", "2a", 0, 0, 0], ["Pu", "2c", 0, 0, 0.5], ["Pu", "4e", 0.25, 0.25, 0], ["O", "4i", 0.0675, 0, 0.324], ["O", "4i", 0.225, 0, 0.84], ["O", "8j", 0.097, 0.2962, 0.7053], ["O", "8j", 0.1314, 0.1712, 0.0843]], "relaxed_in": "r²SCAN+U (U = 1 eV on Pu)", "starting_structure": "a calculated one from the Alexandria database"}, "ground_state": {"method": "r²SCAN+U", "program": "dft", "energy_above_hull_meV_per_atom": 202}, "notes_on_the_results": {"notes": ["By their coarse meshes of k-points, the list's energies can be several meV off.", "The crystal's relaxation began in space group R-3m with 18 atoms in the primitive cell, and didn't keep that symmetry.", "Spins are parallel out to 3.89 Å, and opposed in all of the Pu2–Pu2 pairs at 6.07 Å and in none at 6.13 Å.", "This is the lowest state found from 16 collinear starts. The list's distances and energies, per Pu, are from rougher runs with fewer k-points, on the structure relaxed from parallel spins. With the two compared states relaxed and with the full k-points, this state lies 3.1 meV per Pu below parallel spins. The list leaves out further states, from −0.4 up.", "The electrons with a U may settle in several states, and this is the lowest that a search found in this cell. The orbitals with a U have less symmetry than the starting structure, and the atoms were free to follow.", "The ground state's band edges weren't searched for again with spin–orbit coupling, so its gap with that may be too wide."]}}